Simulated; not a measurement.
{"formula": "NaUICl4", "space_group": "C2/m", "property": "refractive index and optical absorption", "method": {"name": "r²SCAN+U by independent particles, moved to HSE06's gap, without excitons, local fields, phonons or spin–orbit coupling", "program": "dft", "known_error": "We have no test on magnets, and in our tests on 54 other crystals with direct gaps over 1.2 eV, it missed the refractive index measured below the gap by 3% on average."}, "notes": ["In a magnet one shift for all transitions is crude, and those within an ion's own shell, which colour many such crystals, are missing. With uranium, spin–orbit coupling could lower the edge by anything from almost nothing to about 1.2 eV, and no value from this spectrum is corrected for that. If p, d or f levels of uranium and I form a band edge, spin–orbit coupling mixes them, which can brighten a weak or forbidden transition, though not one that parity forbids, and can shrink the spread between polarisations. r²SCAN+U misplaces the f levels of uranium, so the transitions from or to them are unreliable.", "Spin–orbit coupling, which is left out, splits a partly filled f shell, and may change the gap and this spectrum markedly.", "The onsets share the error of HSE06's gap. We have no test on such magnets, and in our tests on four magnetic dioxides of actinides HSE06 missed the measured gap by 0.3 eV on average.", "Coordinates of k are in the reciprocal axes of the conventional cell.", "The remaining notes are on the crystal's structure and ground state.", "The ground state's moments on uranium are the spins alone, without the orbital moments that spin–orbit coupling brings. The real moments on uranium, and their order, may be quite different, or they may vanish.", "In our tests on UO₂, CeO₂ and CeF₃, the gap in r²SCAN+U was about 1 to 3 eV too narrow (against the measured gaps in Chen and Kaltsoyannis, J. Phys. Chem. C 126, 11426, 2022; Lukens et al., Chemical Science, 2023; and Itoh et al., Journal of Luminescence, 2009).", "With spin–orbit coupling a gap in r²SCAN+U is usually too narrow, so it needn't be nearer the real one than the gap without.", "r²SCAN+U can choose the wrong magnetic order, or give one to a crystal that really has none."], "caution": "The crystal's structure or ground state is in some doubt; see the notes after the results.", "structure": {"cell": {"a": 12.271, "b": 8.935, "c": 10.554, "beta": 112.84}, "sites": [["Na", "4i", 0.113, 0, 0.3914], ["U", "4i", 0.3626, 0, 0.779], ["I", "4i", 0.3593, 0, 0.0722], ["Cl", "4i", 0.128, 0, 0.6639], ["Cl", "4i", 0.3606, 0, 0.5343], ["Cl", "8j", 0.1272, 0.2117, 0.2111]], "relaxed_in": "r²SCAN+U (U = 1 eV on uranium)", "starting_structure": "a calculated one from the Alexandria database"}, "values": {"refractive_index_at_long_wavelengths": 1.69, "electronic_permittivity": 2.86, "refractive_index_at_589_nm": 1.73, "refractive_index_at_589_nm_by_polarisation": {"along b": 1.71, "at 5° from a": 1.71, "nearly perpendicular to the ab plane": 1.78}, "birefringence_at_long_wavelengths": 0.059, "birefringence_at_589_nm": 0.074, "abbe_number": 22, "onset_of_direct_absorption_at_1_per_μm_eV": 3.29, "onset_above_band_gap_eV": 0.28, "onset_of_direct_absorption_at_10_per_μm_eV": 4.81, "direct_absorption_at_589_nm_per_μm": 0, "efficiency_of_an_ideal_solar_cell_0.5_μm_thick_by_direct_absorption_percent": 2.0}, "ground_state": {"method": "r²SCAN+U", "program": "dft", "energy_above_hull_meV_per_atom": 41, "magnetic_order": "ferromagnetic", "kind_of_order_is_decided_in_this_method": false}, "notes_on_the_results": {"notes": ["Every transition is moved up by 1.30 eV, which makes the least direct gap 3.01 eV, as in HSE06. That is also its band gap, to within 0.02 eV.", "The transition across r²SCAN+U's least direct gap, at a point near k = (1, 0.17, 0), is forbidden or nearly so: its Kane energy 2|p|²/m is under 0.01 eV. No transition at that point up to 3.0 eV higher has a mean Kane energy of 1 eV.", "Some polarisation reaches 1 per μm at 3.27 eV, and each has done so by 3.59 eV. But they don't all reach it at once until 3.98 eV.", "Up to 10 eV, the mean ε₂, smoothed by 0.1 eV, has peaks of 0.51 at 4.1 eV, 1.4 at 5.2 eV, 1.7 at 5.7 eV and 3.0 at 7.9 eV.", "Sunlight (AM1.5G) offers 1.8 mA/cm² above the band gap of 3.00 eV, of which a film 500 nm thick on a mirror, with no reflection at its front, absorbs 0.8. With only the radiative loss of a perfect absorber with that gap, a film's efficiency would be 2.0%.", "The remaining notes are on the crystal's structure and ground state.", "The magnetic order is undecided, since the lowest states are too close to rank with confidence."]}, "run_times": {"this_property": ["HSE06 single point with band energies (14 atoms, 16 k-points, bands at 5 k-points, spin-polarised): 33 min on 16 vCPUs (Intel Xeon).", "HSE06 single point with band energies (14 atoms, 16 k-points, bands at 5 k-points, spin-polarised): 6.7 min on 32 vCPUs (Intel Xeon).", "PBEsol+U single point, 2 runs (14 atoms, 9 k-points, spin-polarised): 23 to 40 s each on 4 vCPUs (Intel Xeon).", "PBEsol+U search for the lowest filling of the orbitals (14 atoms, 9 k-points, spin-polarised, light settings): 3.6 min on 4 vCPUs (Intel Xeon).", "r²SCAN+U single point with independent-particle optics, 2 runs (14 atoms, 96 k-points, spin-polarised): 94 s (1 k-point for the optics, 54 empty bands) and 18 min (114 empty bands, k·p interpolation between the k-points) on 16 vCPUs (Intel Xeon).", "Together these used 18 vCPU-hours."]}}